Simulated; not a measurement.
{"formula": "C20H13BrO5", "space_group": "P-1", "property": "Bader charges", "method": {"name": "r²SCAN+rVV10, with Bader's analysis of the density", "program": "our DFT code", "known_error": "In our tests on over 100 crystals, our DFT code's and VASP's mean charges of an element differed by 0.01 e in the median, and by about 0.3 e at most, in perchlorates, where our DFT code's match a calculation with all the electrons."}, "notes": ["Sites are numbered by element in the order of the structure's list, and are given only where an element's atoms differ by 0.05 e or more.", "A Bader charge is not an oxidation state: in a salt it's usually smaller, and in an alloy it also counts how the atoms share the space.", "Our own script averages the atoms' charges, and gives any maximum of the density on a bond between two like atoms of a non-metal or metalloid to those atoms."], "caution": "The crystal's structure or ground state is in some doubt; see the notes after the results.", "values": {"mean_charges_e": {"C": 0.24, "H": 0.07, "O": -1.14, "Br": -0.04}, "charges_of_unlike_sites_e": {"C1": -0.04, "C2": -0.02, "C3": -0.05, "C4": 1.04, "C5": 1.09, "C6": -0.02, "C7": -0.02, "C8": 1.01, "C9": -0.03, "C10": 0.0, "C11": -0.02, "C12": 0.46, "C13": 1.08, "C14": -0.01, "C15": -0.03, "C16": 0.01, "C17": 0.0, "C18": 0.45, "C19": -0.11, "C20": 0.01, "H1": 0.08, "H2": 0.09, "H3": 0.05, "H4": 0.07, "H5": 0.1, "H6": 0.07, "H7": 0.13, "H8": 0.01, "H9": 0.1, "H10": 0.06, "H11": 0.07, "H12": 0.02, "H13": 0.09, "O1": -1.14, "O2": -1.14, "O3": -1.16, "O4": -1.14, "O5": -1.11}, "mean_basin_volumes_Å3": {"C": 9.4, "H": 6.1, "O": 15.3, "Br": 34.2}}, "structure": {"cell": {"a": 7.477, "b": 10.013, "c": 10.597, "alpha": 76.6, "beta": 81.07, "gamma": 83.89}, "sites": [["C", "2i", 0.0075, 0.1923, 0.1708], ["C", "2i", 0.0148, 0.6647, 0.8672], ["C", "2i", 0.0557, 0.8992, 0.2387], ["C", "2i", 0.0591, 0.0263, 0.6689], ["C", "2i", 0.0665, 0.7461, 0.2742], ["C", "2i", 0.0733, 0.875, 0.706], ["C", "2i", 0.1153, 0.5893, 0.7824], ["C", "2i", 0.1168, 0.1154, 0.0785], ["C", "2i", 0.151, 0.9623, 0.1236], ["C", "2i", 0.1719, 0.799, 0.6205], ["C", "2i", 0.1926, 0.6567, 0.6589], ["C", "2i", 0.2424, 0.4612, 0.3931], ["C", "2i", 0.2599, 0.6816, 0.2459], ["C", "2i", 0.2776, 0.8795, 0.0455], ["C", "2i", 0.3308, 0.7424, 0.1042], ["C", "2i", 0.3498, 0.9307, 0.9146], ["C", "2i", 0.4529, 0.6629, 0.0346], ["C", "2i", 0.457, 0.2919, 0.683], ["C", "2i", 0.4698, 0.8478, 0.8471], ["C", "2i", 0.4772, 0.2862, 0.0949], ["H", "2i", 0.0493, 0.3851, 0.0372], ["H", "2i", 0.1308, 0.478, 0.8106], ["H", "2i", 0.131, 0.5068, 0.4522], ["H", "2i", 0.2108, 0.3589, 0.3885], ["H", "2i", 0.2323, 0.8518, 0.5249], ["H", "2i", 0.2683, 0.5986, 0.5912], ["H", "2i", 0.311, 0.0346, 0.8668], ["H", "2i", 0.3667, 0.4529, 0.4376], ["H", "2i", 0.3823, 0.3494, 0.1488], ["H", "2i", 0.4004, 0.235, 0.779], ["H", "2i", 0.4117, 0.2515, 0.6075], ["H", "2i", 0.41, 0.4005, 0.6733], ["H", "2i", 0.4944, 0.5595, 0.0833], ["O", "2i", 0.0638, 0.3199, 0.6827], ["O", "2i", 0.1344, 0.0893, 0.5645], ["O", "2i", 0.1743, 0.1765, 0.9681], ["O", "2i", 0.2688, 0.5392, 0.2611], ["O", "2i", 0.3491, 0.7246, 0.3363], ["Br", "2i", 0.4296, 0.0821, 0.3285]], "relaxed_in": "r²SCAN+rVV10", "starting_structure": "a measured one from the Crystallography Open Database"}, "ground_state": {"method": "r²SCAN+rVV10", "program": "our DFT code", "energy_above_hull_meV_per_atom": 295, "magnetic_order": "none"}, "notes_on_the_results": {"notes": ["The remaining notes are on the crystal's structure and ground state.", "Its volume ends 7% smaller than in the measured structure from which it began. The calculation leaves out thermal and zero-point expansion.", "In our tests on crystals of molecules, so narrow a gap in r²SCAN+rVV10 was typically 25 to 40% narrower than HSE06's, which may itself be too narrow."]}, "run_times": {"this_property": ["Our DFT code, r²SCAN+rVV10 single point with Bader charges (78 atoms, 60 k-points): 41 s on 16 vCPUs (AMD EPYC)."]}}